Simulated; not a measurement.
{"formula": "MnCoPt3", "space_group": "Cmcm", "property": "Bader charges", "method": {"name": "r²SCAN, with Bader's analysis of the density", "program": "our DFT code", "known_error": "In our tests on over 100 crystals, our DFT code's and VASP's mean charges of an element differed by 0.01 e in the median, and by about 0.3 e at most, in perchlorates, where our DFT code's match a calculation with all the electrons."}, "notes": ["Sites are numbered by element in the order of the structure's list, and are given only where an element's atoms differ by 0.05 e or more.", "A Bader charge is not an oxidation state: in a salt it's usually smaller, and in an alloy it also counts how the atoms share the space.", "Our own script averages the atoms' charges, and gives any maximum of the density on a bond between two like atoms of a non-metal or metalloid to those atoms.", "Electrons between the atoms, as in an electride, count as an atom's unless the density has a maximum there.", "The values leave out spin–orbit coupling.", "The remaining notes are on the crystal's structure and ground state.", "r²SCAN puts the magnetic metals Cr, Fe and Co too low in energy beside many of their compounds, so one that has been made can seem unstable, most of all where that element is among its competing phases.", "r²SCAN can give a metal moments that are too large, or that the real one lacks, and can choose the wrong order."], "values": {"mean_charges_e": {"Mn": 1.02, "Co": 0.55, "Pt": -0.52}, "charges_of_unlike_sites_e": {"Pt1": -0.42, "Pt2": -0.74, "Pt3": -0.42}, "mean_basin_volumes_Å3": {"Mn": 9.6, "Co": 10.4, "Pt": 17.2}}, "structure": {"cell": {"a": 3.882, "b": 19.014, "c": 3.879}, "sites": [["Mn", "4c", 0, 0.1515, 0.25], ["Co", "4c", 0, 0.3482, 0.25], ["Pt", "4c", 0, 0.5549, 0.25], ["Pt", "4c", 0, 0.7502, 0.25], ["Pt", "4c", 0, 0.9444, 0.25]], "relaxed_in": "r²SCAN", "starting_structure": "a calculated one from the Alexandria database"}, "ground_state": {"method": "r²SCAN", "program": "our DFT code", "energy_above_hull_meV_per_atom": 32, "magnetic_order": "antiferromagnetic"}, "run_times": {"this_property": ["Our DFT code, r²SCAN single point with Bader charges (10 atoms, 640 k-points, spin-polarised): 2.2 min on 16 vCPUs (Intel Xeon)."]}}